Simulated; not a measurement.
{"formula": "AuAlSe2", "space_group": "P4_2/m", "property": "Mössbauer parameters", "of": {"nucleus": "197Au"}, "method": {"name": "r²SCAN+rVV10", "program": "dft", "known_error": "Those of linear gold(I) were 11 to 38% too small, and those of square-planar gold(III) up to 1.9 mm/s off, most of all where the measured one is near zero."}, "notes": ["Spin–orbit coupling is left out, which can move the gradients at and beside Au. In our tests it moved some heavy elements' by next to nothing, and Bi's in Bi₂Se₃ by over half.", "The remaining notes are on the crystal's structure and ground state.", "The gap in r²SCAN+rVV10 is typically 20 to 30% too narrow, by our tests.", "With spin–orbit coupling a gap in r²SCAN+rVV10 is usually too narrow, so it needn't be nearer the real one than the gap without."], "caution": "The crystal's structure or ground state is in some doubt; see the notes after the results.", "values": {"sites": {"Au": {"isomer_shift_mm_per_s": null, "quadrupole_splitting_mm_per_s": -5.23, "Vzz_1e21_V_per_m2": -49.0, "asymmetry": 0.19, "Vzz_axis": "at right angles to c (towards a neighbouring Se)"}}}, "structure": {"cell": {"a": 5.921, "c": 6.271}, "sites": [["Au", "2c", 0, 0.5, 0], ["Al", "2e", 0, 0, 0.25], ["Se", "4j", 0.2571, 0.18, 0]], "relaxed_in": "r²SCAN+rVV10", "starting_structure": "a calculated one from the Open Quantum Materials Database"}, "ground_state": {"method": "r²SCAN+rVV10", "program": "dft", "energy_above_hull_meV_per_atom": 66, "magnetic_order": "none"}, "notes_on_the_results": {"notes": ["The parameters are for atoms at rest. Velocities are for the γ ray of 77.3 keV. The splitting has the sign of eQVzz, for the ground level's tabulated quadrupole moment Q of +547 mb (Stone, IAEA, INDC(NDS)-0833, 2021).", "At Au the isomer shift comes out as +2.06 mm/s.", "By Löwdin's projections in the DFT code, Au's d orbitals hold 9.73 electrons, and dxy + dx²−y² − (dxz + dyz)/2 − dz² is +0.19, with z along the axis of Vzz. These counts move charge from anions to cations, so they compare only between sites with like neighbours, and to about 0.03 electron. A positive imbalance makes Vzz more positive, but uneven p orbitals, which aren't counted, often outweigh it.", "The isomer shift is against a source in Pt, from the density at the nucleus by a straight line that is fitted to the measured shifts of 12 sites. It misses those by nearly a fifth of their range, so the shift isn't given as a value.", "The remaining notes are on the crystal's structure and ground state.", "Another structure of this formula, one built by analogy with a form of AuAlTe₂, in space group Ibam, lies 65 meV per atom below the crystal."]}, "run_times": {"this_property": ["r²SCAN+rVV10 single point with electric field gradients (8 atoms, 200 k-points): 30 s on 4 vCPUs (Intel Xeon).", "r²SCAN+rVV10 single point (8 atoms, 200 k-points): 20 s on 4 vCPUs (AMD EPYC).", "Together these used 3.3 vCPU-minutes."]}}